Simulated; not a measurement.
{"material": "HfO2 with Mg on 3.12% of the cation sites and W on 3.12% of the cation sites, stress-free", "wanted": "its permittivity, stiffness and piezoelectric constants", "series": ["Fluorite oxides with 1 Mg on cation sites and 1 W on cation sites, in a cell of 32 formula units, stress-free: the host changes", "HfO2 with 1 X on cation sites and 1 W on cation sites, in a cell of 32 formula units, stress-free: the element X changes", "HfO2 with n Mg on cation sites and n W on cation sites, in a cell of 32 formula units, stress-free: the number n changes"], "method": "Plane-wave PAW DFT in our DFT code, at 0 K, in a neutral periodic cell of 32 formula units, Hf30MgWO64, with a smooth cutoff centred at 570 eV (510 in HSE06). Structures were searched with the learned potential PET-MAD, and relaxed on the forces of r²SCAN+rVV10. The cations are in one fixed quasi-random arrangement. The search for the tetragonal phase leans against forms in which Hf and Zr lose their eighth bond, so such a form can lie lower. The cell's edges are relaxed and its angles held, but for the monoclinic one. Values in r²SCAN, PBEsol, LDA and HSE06 are each relaxed again in that functional, on its own lattice. Gaps are between the last filled and the first empty level on four k-points that include Γ, after a search for lower electronic states. Optical permittivities and Born charges are by perturbation theory, on k-points that our DFT code refines. The ions' harmonic response, the stiffness and the Berry phases are by finite differences on the k-point (¼, ¼, ¼), and in HSE06 on those four points.", "definitions": "Permittivities are relative and at fixed strain, stiffnesses are at fixed field, and piezoelectric constants are the proper ones. All are those of one domain, with no part from moving walls, hopping defects or a change of phase. Axes 1, 2 and 3 are x, y and z, which lie along or near each cell's a, b and c. In the polar phase a is the long axis, and c points along the polarisation as counted from the fluorite structure. The tetragonal phase has a cell like the fluorite's, and its fourfold axis is that of its largest shift, which is usually a. d33f is along c, with the plane across it clamped. A mean is a third of the trace. The effective polar frequency is that at which one vibration with all the Born charges' strength would give the ions' part of the permittivity. The shifts are means along axis 3, for a field or a strain along it, and linearity is tested only there. Coordinations are Hoppe's effective ones.", "known_errors": ["Mean errors of r²SCAN+rVV10 against measurements at room temperature, with marks that were set beforehand: monoclinic and polar fluorites' static permittivity, 17% on 4 values (mark 25%); bulk yttria-stabilised zirconia's static permittivity, 21% on 4 values (mark 20%) and 44% on 1 change with doping, which misses; doped tetragonal and cubic films' static permittivity, 41% on 6 values (mark 25%), which misses; yttria-stabilised zirconia's optical permittivity, 9% on 1 value (mark 10%).", "For HfO2 and its alloys alone, the sizes were off by these amounts: static permittivity −31 to +145% (8 values).", "For ZrO2 and its alloys alone, the sizes were off by these amounts: static permittivity −11 to +27% (6 values); optical permittivity +9% (1 value).", "Laboratories differ by up to about half on these permittivities. Stiffnesses, piezoelectric constants, strained films and uncompensated vacancies weren't checked against measurements.", "Against denser k-meshes, in one or two doped cells, the semilocal permittivities, stiffnesses and e33 moved by 0.2% at most, and the shears' e by under 2%, but the one k-point splits tetragonal HfO2's two equal principal values by up to 6%.", "In 16 polar cells VASP, along our DFT code's patterns of shifts, differed on average by 2.9% in the ions' part of ε33, 3.7% in e33 and 0.6% in C33.", "In 3 doped hafnias, the standard deviation between two or three quasi-random arrangements was 0 to 2% in the monoclinic phase's mean static permittivity, 1 to 5% in the polar one's, 18 to 39% in the tetragonal one's and 7 to 43% in e33.", "In 5 doped zirconias, the standard deviation between two or three quasi-random arrangements was 0 to 1% in the monoclinic phase's mean static permittivity, 1 to 10% in the polar one's, 2 to 7% in the tetragonal one's and 3 to 32% in e33."], "phases": {"polar orthorhombic (Pca2₁)": {"mean_static_permittivity": {"r²SCAN+rVV10": 21.6, "r²SCAN": 22.5, "PBEsol": 23.0, "LDA": 21.7, "HSE06": 21.7}, "static_permittivity_11_22_33": {"r²SCAN+rVV10": [19.3, 23.3, 22.4], "r²SCAN": [19.8, 24.3, 23.4], "PBEsol": [20.6, 25.2, 23.3], "LDA": [19.6, 23.8, 21.7], "HSE06": [19.0, 23.3, 22.9]}, "mean_optical_permittivity": {"r²SCAN+rVV10": 4.78, "r²SCAN": 4.75, "PBEsol": 5.19, "LDA": 5.22, "HSE06": 4.44}, "e33_C_per_m2": {"r²SCAN+rVV10": -1.43, "r²SCAN": -1.38, "PBEsol": -1.36, "LDA": -1.46, "HSE06": -1.42}, "e31_C_per_m2": {"r²SCAN+rVV10": -1.9, "r²SCAN": -2.31, "PBEsol": -1.85, "LDA": -1.47, "HSE06": -2.43}, "e32_C_per_m2": {"r²SCAN+rVV10": -1.5, "r²SCAN": -1.55, "PBEsol": -1.44, "LDA": -1.36, "HSE06": -1.53}, "e15_C_per_m2": {"r²SCAN+rVV10": -0.29, "r²SCAN": -0.37, "PBEsol": -0.28, "LDA": -0.19, "HSE06": -0.4}, "e24_C_per_m2": {"r²SCAN+rVV10": 0.63, "r²SCAN": 0.61, "PBEsol": 0.67, "LDA": 0.7, "HSE06": 0.52}, "d33_pm_per_V": {"r²SCAN+rVV10": -2.0, "r²SCAN": -1.6, "PBEsol": -1.9, "LDA": -2.5, "HSE06": -1.7}, "d31_pm_per_V": {"r²SCAN+rVV10": -3.7, "r²SCAN": -5.6, "PBEsol": -3.9, "LDA": -2.2, "HSE06": -6.4}, "d32_pm_per_V": {"r²SCAN+rVV10": -1.7, "r²SCAN": -1.5, "PBEsol": -1.7, "LDA": -1.7, "HSE06": -1.3}, "d15_pm_per_V": {"r²SCAN+rVV10": -3.1, "r²SCAN": -4.3, "PBEsol": -3.2, "LDA": -2.0, "HSE06": -4.8}, "d24_pm_per_V": {"r²SCAN+rVV10": 6.7, "r²SCAN": 6.6, "PBEsol": 7.7, "LDA": 7.6, "HSE06": 5.5}, "d33f_pm_per_V": {"r²SCAN+rVV10": -3.62, "r²SCAN": -3.47, "PBEsol": -3.6, "LDA": -3.72, "HSE06": -3.55}, "C11_C22_C33_GPa": {"r²SCAN+rVV10": [383, 405, 396], "r²SCAN": [349, 402, 397], "PBEsol": [366, 386, 378], "LDA": [411, 407, 393], "HSE06": [335, 406, 400]}, "C23_C13_C12_GPa": {"r²SCAN+rVV10": [129, 109, 146], "r²SCAN": [127, 97, 131], "PBEsol": [126, 109, 142], "LDA": [135, 127, 163], "HSE06": [126, 89, 126]}, "C44_C55_C66_GPa": {"r²SCAN+rVV10": [94, 94, 134], "r²SCAN": [92, 86, 128], "PBEsol": [87, 87, 126], "LDA": [92, 97, 137], "HSE06": [94, 83, 126]}, "Hill_bulk_and_shear_moduli_GPa": {"r²SCAN+rVV10": [217, 116], "r²SCAN": [205, 112], "PBEsol": [209, 108], "LDA": [229, 116], "HSE06": [201, 112]}, "gap_eV": {"r²SCAN+rVV10": 2.74, "r²SCAN": 2.78, "PBEsol": 2.4, "LDA": 2.37, "HSE06": 3.97}, "lattice_constants_A": {"r²SCAN+rVV10": [5.226, 5.009, 5.039], "r²SCAN": [5.244, 5.022, 5.055], "PBEsol": [5.224, 5.01, 5.038], "LDA": [5.176, 4.969, 4.993], "HSE06": [5.244, 5.026, 5.057]}, "what_explains_them_in_r²SCAN+rVV10": {"volume_per_cation_site_A3": 32.98, "density_g_per_cm3": 10.364, "by_element": {"Mg": {"coordination": 6.3, "bond_A": 2.158, "bader_charge_e": 1.78, "mean_born_charge_e": 2.41, "shift_against_O_pm_per_MV_per_cm": 0.91, "shift_against_O_pm_per_percent_of_strain": -1.33}, "Hf": {"coordination": 6.7, "bond_A": 2.128, "bader_charge_e": 2.73, "mean_born_charge_e": 5.21, "shift_against_O_pm_per_MV_per_cm": 0.7, "shift_against_O_pm_per_percent_of_strain": -1.02}, "W": {"coordination": 6.4, "bond_A": 1.974, "bader_charge_e": 3.14, "mean_born_charge_e": 6.69, "shift_against_O_pm_per_MV_per_cm": 0.64, "shift_against_O_pm_per_percent_of_strain": -1.15}, "O": {"coordination": 3.4, "bond_A": 2.119, "bader_charge_e": -1.36, "mean_born_charge_e": -2.58}}, "largest_shear_stress_that_the_held_shape_leaves_GPa": 0.5, "anions'_mean_polar_shift_A": 0.282, "effective_polar_frequency_per_cm": 307, "ions'_part_of_the_permittivity_33": {"linear": 17.6, "between fields of ±1 MV/cm": 17.6}, "with_the_ions_clamped": {"e33_C_per_m2": 0.61, "C33_GPa": 455}, "ions'_part_of_e33_C_per_m2": {"linear": -2.05, "between strains of ±0.5%": -2.05}}}, "tetragonal (P4₂/nmc)": {"not_found": "It relaxed to a structure nearer to the polar phase. It ended 0.07 Å rms from the pure polar phase, with 0 atoms over 0.7 Å from its sites, and 2% of the way to another variant of it."}, "monoclinic (P2₁/c)": {"mean_static_permittivity": {"r²SCAN+rVV10": 17.8, "r²SCAN": 18.2, "PBEsol": 18.8, "LDA": 18.0, "HSE06": 17.6}, "static_permittivity's_principal_values": {"r²SCAN+rVV10": [14.5, 18.6, 20.3], "r²SCAN": [14.9, 18.9, 20.8], "PBEsol": [15.4, 19.5, 21.6], "LDA": [14.6, 18.7, 20.6], "HSE06": [14.6, 18.1, 20.0]}, "mean_optical_permittivity": {"r²SCAN+rVV10": 4.63, "r²SCAN": 4.59, "PBEsol": 5.01, "LDA": 5.05, "HSE06": 4.3}, "Hill_bulk_and_shear_moduli_GPa": {"r²SCAN+rVV10": [185, 101]}, "gap_eV": {"r²SCAN+rVV10": 2.65, "r²SCAN": 2.63, "PBEsol": 2.28, "LDA": 2.28, "HSE06": 3.77}, "lattice_constants_A": {"r²SCAN+rVV10": [5.254, 5.083, 5.171], "r²SCAN": [5.29, 5.106, 5.169], "PBEsol": [5.265, 5.09, 5.165], "LDA": [5.207, 5.041, 5.13], "HSE06": [5.299, 5.12, 5.161]}, "what_explains_them_in_r²SCAN+rVV10": {"angles_deg": [90.0, 90.0, 99.2], "volume_per_cation_site_A3": 34.08, "density_g_per_cm3": 10.029, "by_element": {"Mg": {"coordination": 6.0, "bond_A": 2.133, "bader_charge_e": 1.78, "mean_born_charge_e": 2.37, "shift_against_O_pm_per_MV_per_cm": 0.63}, "Hf": {"coordination": 6.7, "bond_A": 2.123, "bader_charge_e": 2.72, "mean_born_charge_e": 5.15, "shift_against_O_pm_per_MV_per_cm": 0.51}, "W": {"coordination": 6.3, "bond_A": 1.972, "bader_charge_e": 3.14, "mean_born_charge_e": 6.66, "shift_against_O_pm_per_MV_per_cm": 0.52}, "O": {"coordination": 3.4, "bond_A": 2.117, "bader_charge_e": -1.35, "mean_born_charge_e": -2.55}}, "largest_shear_stress_that_the_held_shape_leaves_GPa": 0.2, "effective_polar_frequency_per_cm": 342, "ions'_part_of_the_permittivity_33": {"linear": 13.9, "between fields of ±1 MV/cm": 13.9}}}}, "changes": {"from": "HfO2, stress-free", "the polar phase's mean static permittivity": {"r²SCAN+rVV10": 0.7, "r²SCAN": 0.9, "PBEsol": 0.7, "LDA": 0.6, "HSE06": 0.9, "methods_agree_on_the_sign": "yes"}, "the polar phase's e33, in C/m²": {"r²SCAN+rVV10": -0.03, "r²SCAN": -0.11, "PBEsol": -0.02, "LDA": 0.01, "HSE06": -0.12, "methods_agree_on_the_sign": "too close to tell"}, "the polar phase's d33 with its plane clamped, in pm/V": {"r²SCAN+rVV10": -0.2, "r²SCAN": -0.37, "PBEsol": -0.18, "LDA": -0.08, "HSE06": -0.44, "methods_agree_on_the_sign": "yes"}, "the monoclinic phase's mean static permittivity": {"r²SCAN+rVV10": 0.5, "r²SCAN": 0.6, "PBEsol": 0.6, "LDA": 0.5, "HSE06": 0.6, "methods_agree_on_the_sign": "yes"}}, "r²SCAN+rVV10_structure_of_the_polar_phase": {"cell_A": [[10.452, 0.0, 0.0], [0.0, 10.018, 0.0], [0.0, 0.0, 10.078]], "fractional_positions": {"Mg": "0.9842 0.9967 0.9938", "Hf": "0.9820 0.9906 0.5020; 0.0173 0.7635 0.7540; 0.0148 0.7632 0.2485; 0.9851 0.4908 0.0006; 0.9865 0.4910 0.4977; 0.0182 0.2533 0.7477; 0.0178 0.2532 0.2442; 0.7694 0.9891 0.7542; 0.7700 0.9926 0.2480; 0.7399 0.7638 0.0080; 0.7326 0.7610 0.5003; 0.7664 0.4916 0.2486; 0.7334 0.2524 0.0032; 0.7357 0.2568 0.4971; 0.4848 0.9894 0.9997; 0.4830 0.9937 0.5002; 0.5115 0.7603 0.7470; 0.5163 0.7601 0.2504; 0.4827 0.4925 0.0015; 0.4821 0.4946 0.4977; 0.5162 0.2570 0.7519; 0.5148 0.2595 0.2508; 0.2639 0.9894 0.7535; 0.2649 0.9897 0.2486; 0.2310 0.7617 0.0010; 0.2307 0.7586 0.4993; 0.2666 0.4897 0.7506; 0.2645 0.4917 0.2490; 0.2303 0.2549 0.0013; 0.2348 0.2581 0.4986", "W": "0.7685 0.4895 0.7508", "O": "0.8660 0.8450 0.8724; 0.8811 0.8531 0.6254; 0.8672 0.8562 0.3777; 0.8769 0.8495 0.1293; 0.9275 0.5803 0.8082; 0.8100 0.5845 0.5814; 0.9313 0.5918 0.3225; 0.8161 0.5872 0.0660; 0.8564 0.3615 0.8681; 0.8831 0.3591 0.6278; 0.8657 0.3566 0.3745; 0.8837 0.3550 0.1214; 0.9310 0.0910 0.8127; 0.8137 0.0887 0.5695; 0.9334 0.0908 0.3240; 0.8159 0.0906 0.0731; 0.6189 0.8836 0.8755; 0.6320 0.8963 0.6261; 0.6172 0.8945 0.3767; 0.6312 0.8982 0.1264; 0.6895 0.6417 0.8071; 0.5642 0.6631 0.5669; 0.6839 0.6600 0.3202; 0.5695 0.6606 0.0681; 0.6233 0.4023 0.8700; 0.6446 0.4000 0.6315; 0.6159 0.3958 0.3778; 0.6320 0.3940 0.1249; 0.6809 0.1578 0.8228; 0.5650 0.1663 0.5685; 0.6834 0.1620 0.3185; 0.5635 0.1623 0.0675; 0.3677 0.8529 0.8750; 0.3812 0.8551 0.6255; 0.3664 0.8550 0.3756; 0.3854 0.8542 0.1245; 0.4356 0.5901 0.8189; 0.3150 0.5907 0.5703; 0.4331 0.5901 0.3187; 0.3171 0.5902 0.0688; 0.3697 0.3543 0.8752; 0.3879 0.3572 0.6247; 0.3660 0.3566 0.3749; 0.3814 0.3545 0.1255; 0.4357 0.0862 0.8169; 0.3150 0.0889 0.5692; 0.4349 0.0894 0.3197; 0.3180 0.0865 0.0669; 0.1196 0.8955 0.8766; 0.1305 0.8947 0.6270; 0.1159 0.8966 0.3776; 0.1380 0.8869 0.1313; 0.1790 0.6560 0.8205; 0.0624 0.6613 0.5692; 0.1818 0.6593 0.3211; 0.0635 0.6591 0.0676; 0.1136 0.3925 0.8739; 0.1359 0.3955 0.6231; 0.1157 0.3936 0.3732; 0.1324 0.3987 0.1234; 0.1870 0.1629 0.8157; 0.0651 0.1625 0.5672; 0.1860 0.1608 0.3188; 0.0701 0.1607 0.0710"}}, "run_times": ["one phase's search with PET-MAD, and its r²SCAN+rVV10 relaxations in our DFT code, 6 runs (96 atoms): 152 to 1,009 s each on 8 vCPUs (AMD EPYC, Intel Xeon).", "r²SCAN+rVV10 relaxations and responses to fields and strains, for 3 phases, in our DFT code (96 atoms): 5,235 s on 16 vCPUs (Intel Xeon 6975P-C).", "the phases relaxed again in r²SCAN, in our DFT code, with steps from PET-MAD (96 atoms): 403 s on 8 vCPUs (Intel Xeon).", "r²SCAN relaxations and responses to fields and strains, for 3 phases, in our DFT code (96 atoms): 2,150 s on 16 vCPUs (AMD EPYC).", "the phases relaxed again in PBEsol, in our DFT code, with steps from PET-MAD (96 atoms): 311 s on 8 vCPUs (AMD EPYC).", "PBEsol relaxations and responses to fields and strains, for 3 phases, in our DFT code (96 atoms): 1,927 s on 16 vCPUs (AMD EPYC).", "the phases relaxed again in LDA, in our DFT code, with steps from PET-MAD (96 atoms): 231 s on 8 vCPUs (AMD EPYC).", "LDA relaxations and responses to fields and strains, for 3 phases, in our DFT code (96 atoms): 5,421 s on 16 vCPUs (Intel Xeon).", "HSE06 relaxations and responses to fields and strains, for 3 phases, in our DFT code (96 atoms): 527 s on one H100."]}